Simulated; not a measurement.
{"formula": "TiGaAl2", "space_group": "P4/mmm", "property": "plasma frequency and Fermi velocity", "method": {"name": "r²SCAN", "program": "The DFT code and BoltzTraP2 26.3.1", "known_error": "In our tests on 28 metals, its plasma frequencies missed the measured ones by 13% in the median and were mostly too high, most of all in the magnets Fe and FeSn, at 1.7 and 2.6 times the measured."}, "notes": ["BoltzTraP2 interpolated the bands from 294 irreducible k-points. The sums over the Fermi surface are at 300 K, without spin–orbit coupling. The plasma frequency is Drude's, unscreened. All electrons are taken to have one mean free path λ, which isn't calculated. Correlations that make electrons heavier are left out."], "caution": "The crystal's structure or ground state is in some doubt; see the notes after the results.", "values": {"plasma_frequency_eV": 6.02, "rms_fermi_velocity_1e5_m_per_s": 6.2, "resistivity_times_mean_free_path_1e-16_ohm_m2": 9.39, "lowest_plasma_frequency_eV": 6.01, "highest_plasma_frequency_eV": 6.06, "resistivity_times_mean_free_path_along_best_axis_1e-16_ohm_m2": 9.19, "resistivity_times_mean_free_path_along_worst_axis_1e-16_ohm_m2": 9.82}, "structure": {"cell": {"a": 3.955, "c": 3.91}, "sites": [["Ti", "1a", 0, 0, 0], ["Ga", "1c", 0.5, 0.5, 0], ["Al", "2e", 0, 0.5, 0.5]], "relaxed_in": "r²SCAN", "starting_structure": "a calculated one from the Alexandria database"}, "ground_state": {"method": "r²SCAN", "program": "dft", "energy_above_hull_meV_per_atom": 48, "magnetic_order": "none"}, "notes_on_the_results": {"notes": ["The plasma frequency is 6.01 eV in the ab plane and 6.06 along c, with a root mean square of 6.02. On their own k-mesh, these sums have 0.55 states per eV and atom at the Fermi level.", "The resistivity times λ is 9.19 × 10⁻¹⁶ Ω m² in the ab plane and 9.82 along c, with a harmonic mean of 9.39.", "The remaining notes are on the crystal's structure and ground state.", "The crystal lies 48 meV per atom above another structure of this formula, one from OQMD in space group I4/mmm."]}, "run_times": {"this_property": ["r²SCAN single point with band energies, 3 runs (4 atoms, 686 k-points): from 10 s (bands at 128 k-points) to 15 s (bands at 320 k-points) on 4 vCPUs (Intel Xeon), summing to 37 s.", "BoltzTraP2, band interpolation and Boltzmann transport, 2 runs (4 atoms, 4 bands): 9 s (128 irreducible k-points) and 10 s (294 irreducible k-points) on 4 vCPUs (Intel Xeon).", "Together these used 3.7 vCPU-minutes."]}}